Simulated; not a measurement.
{"formula": "Sc6PSe5", "space_group": "C2/m", "property": "optical response and colour of a metal", "method": {"name": "r²SCAN", "program": "dft", "known_error": "In our tests on 21 metals, its reflectance near 633 nm missed the measured one by 4 percentage points in the median, but by 19 to 28 in copper, TiN and AuAl₂, and in an earlier test by 38 in VN."}, "notes": ["The spectrum is that of independent particles, without local fields or spin–orbit coupling. The free electrons' damping isn't calculated, but taken as 0.1 eV. The transitions between bands are smeared by 0.1 eV, and their lifetimes, which would smooth peaks and dips, are left out.", "A reflectance is a flat surface's at normal incidence, and the colour is that of its mirror reflection in daylight. They and ε are means over polarisations. The film is free-standing and has that mean ε, and the sunlight is AM1.5G. The sphere is far smaller than the wavelength, and a value for a range is a mean over photon energy. The dip is the lowest clear local minimum from 390 to 750 nm, and its place is only rough.", "The lowest plasmon is taken as the first energy at which ε₁ rises through zero with an ε₂ under 2, or under 5 if that zero is sharp. The strongest peak of energy loss can lie far higher. Over 8 eV ε₁ often grazes zero, so the plasmon can be many eV wide, and another zero could have counted. Its energy hasn't been tested against measurement."], "structure": {"cell": {"a": 6.666, "b": 11.573, "c": 6.68, "beta": 109.43}, "sites": [["Sc", "4i", 0.229, 0, 0.7663], ["Sc", "8j", 0.2316, 0.1535, 0.2341], ["P", "2a", 0, 0, 0], ["Se", "2d", 0, 0.5, 0.5], ["Se", "4g", 0, 0.3336, 0], ["Se", "4h", 0, 0.1714, 0.5]], "relaxed_in": "r²SCAN", "starting_structure": "a calculated one from the Alexandria database"}, "values": {"unscreened_plasma_energy_of_free_electrons_eV": 2.67, "least_unscreened_plasma_energy_over_polarisations_eV": 2.12, "polarisation_of_plasmon_and_onset": "in the direction in which the crystal conducts best", "lowest_plasmon_eV": 18.29, "interband_onset_eV": null, "reflectance_percent": {"450 nm": 13, "550 nm": 22, "633 nm": 42, "650 nm": 45}, "permittivity_at_633_nm": {"ε1": -1.9, "ε2": 4.5}, "dip_in_reflectance": {"wavelength_nm": 490, "reflectance_percent": 11}, "interband_ε2": {"0.5 eV": 50, "0.75 eV": 59, "1 eV": 28, "1.25 eV": 13, "1.5 eV": 8.0, "2 eV": 4.2, "3 eV": 2.3, "5 eV": 8.7}, "plasmonic_quality_−ε1/ε2_at_633_nm": 0.43, "colour_CIELAB": {"L*": 57, "a*": 20, "b*": 22, "C*": 30}, "sunlight_absorbed_by_an_opaque_piece_percent": 52, "daylight_through_a_10_nm_film_percent": 72, "width_of_hyperbolic_range_eV": 0.1, "absorption_of_a_small_sphere_in_water_um2_per_um3": {"400 to 700 nm": 23, "700 to 1350 nm": 12}, "mean_interband_ε2_from_800_to_2500_nm": 34}, "ground_state": {"method": "r²SCAN", "program": "dft", "energy_above_hull_meV_per_atom": 0, "magnetic_order": "none"}, "notes_on_the_results": {"notes": ["The free electrons' plasma energy is 2.67 eV (3.2 at 46° from a, 2.6 along b and 2.1 at 26° from c). The plasmon is given for light polarised in the direction in which the crystal conducts best. That polarisation's ε₁ first rises through zero at 0.49 eV, but with an ε₂ of 28 that is too damped to count as a plasmon. The lowest zero that is sharp, or has little loss, is the plasmon at 18.29 eV.", "Up to 8 eV, the mean ε₂ of the transitions between bands has local peaks of 75 at 0.6 eV and 9.3 at 4.8 eV. For light polarised in the direction in which the crystal conducts best, the ε₂ of the transitions between bands is already over 1 at 0.3 eV, the lowest energy that is looked at, so no onset is given. A clear window, in which it stays under 1 just above the plasmon, is looked for only where the plasmon lies under 5 eV.", "At 633 nm, depending on the polarisation, the reflectance runs from 40 to 43%, a contrast of 3 points.", "Between 0.5 and 5 eV, a small sphere of it in water absorbs with its most prominent peak at 2.00 eV, where its cross-section for each volume is 42 μm² per μm³ and ε is −1.8 + 4.0i for the polarisation that absorbs most. The sphere's plasmon needs ε₁ near −3.5 and a small ε₂.", "From 0.3 eV, the lowest energy that is looked at, to 0.40 eV the crystal is hyperbolic: ε₁ is negative for one polarisation and positive for another, and in both larger in size than ε₂. The loss matters least at 0.34 eV, where ε is −52 + 33i at 54° from a and 45 + 27i at 35° from c. Its upper end is set by the negative ε₁, and just beyond it ε is −23 + 25i at 54° from a."]}, "run_times": {"this_property": ["r²SCAN single point with independent-particle optics (12 atoms, 294 k-points, 176 bands, k·p interpolation between the k-points): 63 s on 16 vCPUs (AMD EPYC)."]}}